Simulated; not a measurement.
{"film": "amorphous In–Ga–Zn oxide (In:Ga:Zn = 5:1:6)", "defect": "a doubly ionised oxygen vacancy", "series": "Oxygen vacancies in whole cells of amorphous In–Ga–Zn oxides, from film to film", "method": "Plane-wave PAW DFT in our DFT code, at the one k-point (¼, ¼, ¼) and at the film's own fixed lattice. r²SCAN found the structures, with the middle of a smooth cutoff at 330 eV in the searches and then at 540 eV. HSE06, DD-PBE0 and HISS are single points at those structures, at 510 eV. DD-PBE0 has 1/ε∞ = 0.256 of exact exchange, by the film's calculated ε∞, and HISS is a double range-separated hybrid. An even number of electrons was relaxed without spin, and then tested for a lower magnetic state in r²SCAN, but not in the hybrids. \"HSE06, relaxed\" has each structure converged again in HSE06. The search alone was at the k-point (½, ½, ½). A site is named by the metals about its O in the perfect film. A vacancy's site is the O's place that is left over when all O are matched to those by the least movement. The vacancy was relaxed at every O, and again with each near O halfway into it. Further starts came from a learned potential, which relaxed nine hard shakes at every O, and annealed the 16 lowest sites for 16 ps at up to 900 K. The neutral vacancy was relaxed at every O and about the lowest ionised forms, with metals drawn together, but had no anneal of its own, which may raise the level. A neutral form counts only if it keeps its electrons, though one that gives them to the conduction band may lie lower. A minimum or a hop wasn't kept if its atoms that move over 0.5 Å (16 or more, for a neutral form) form a chain across the cell, and so join their own images. A glass can relax for good when it's disturbed. So at low or limiting minima the defect was undone and the film relaxed, and any gain of over 0.05 eV was added back there, and at each minimum that is nearer to that film than to the first. That test can miss a gain, so a low site may still owe some of its depth to one. It can also find a gain that a form hadn't taken, which puts that form too high. A vacancy's O was put back in its own place and in other holes, 24 of them for the lowest sites. A minimum's chain across the cell was counted from the first film. But once the search had ended, up to two refused minima of charge +2 were tested further, if they lay over 0.05 eV under the lowest and had no chain as counted from a film that had relaxed for good. Each was kept if it stayed that low after more tests for a gain, and also after allowing for its change against plain vacancies in a cell four times as large. A gain that those tests found was also added back at any kept minimum that is nearer to its film than to every earlier one. The table's energies are r²SCAN single points at 540 eV on the search's structures. An O's lowest minimum may also be one that the search for hops came upon, and the low sites were searched hardest. The cell's lowest were relaxed again at 540 eV. A linear fit of ours, of the hybrids' energies to interatomic distances, then picked any further minima of charge +2 that a hybrid might put under the lowest, and up to three of those were converged too. One was passed over if it lay in another relaxed film, or if its own or a neighbour's undoing showed a gain in r²SCAN, or by that fit one of over half its depth in a hybrid. No value is the fit's. A formation energy has the Fermi level at the same method's conduction edge, with the atoms at rest, counts O from ½O₂ and H from ½H₂, and has Kumagai and Oba's correction for a charge's images, as the mean over the cell's converged structures at that charge. The level is the Fermi level at which the lowest forms that were found at the two charges tie, wherever they lie in the cell. It's counted from that edge, so one in the gap is negative. Lengths, charges and harmonic wavenumbers are r²SCAN's. In, Ga and Zn count as bonded to O within 2.65, 2.35 and 2.5 Å, and to H within 2.45, 2.2 and 2.25. A bond to O is broken or made if it passes that by 0.15 Å on both sides.", "film's_making": "The film is modelled by 7 cubic, periodic and stoichiometric cells of 162 atoms, with no surface and no hydrogen of their own. A learned potential cooled each from a melt, at 10 K/ps from 1,900 to 700 K, at no pressure. 1 more of this film's cells was dropped for beginning to crystallise. r²SCAN relaxed the cells to zero pressure, though a cube keeps a shear stress of about 1 GPa, and aged them: it put a vacancy (neutral, and +2) or a proton at each O, or a hydride beside each metal atom, relaxed, undid that and relaxed again, and kept any form that was over 0.04 eV lower with no O–O or metal–metal bond. A wider search can still find lower ones. A sputtered or ALD film isn't made so, and its structure may differ.", "known_errors": "In six cells of different compositions, r²SCAN's search for the ionised vacancy went on with more starts at every O, about 65% more hops and a longer anneal at 1,000 K, which lowered the lowest site in two, by 0.05 and 0.15 eV (2 and 10% of the long-range barrier). None of those cells was of lowered density. A minimum that is nearer to several relaxed films than to the first takes the greatest of their gains, which may be too much. At the search's own sites every method takes r²SCAN's gain, which the lowest has in about a third of the cells. Some of a site's depth in a hybrid may be a gain of the film's that r²SCAN lacks. The remaining tests were of defects at single sites in such films. Forms in five compositions were relaxed again in cells eight times as large, in r²SCAN at the lower cutoff and with no new search. Some bare vacancies then gave their electrons to the band, and fell by 0.4 to 1.5 eV (30% of r²SCAN's gap or more), so the small cell can hold forms that a film wouldn't. They were all three neutral ones whose filled level lay within 0.3 eV of the conduction edge, three of 13 from there to 0.7, and seven of nine at +1 within 0.6, but none of 13 deeper forms. With electrons kept at the defect, 39 levels moved by 0.05 eV (root mean square; 4% of that gap), and 81 formation energies by 0.06, but 20 others, in which more than five atoms move over 0.5 Å, by 0.18 (15%). At the same structures, 16 r²SCAN levels differed in VASP by 0.04 eV, and 40 formation energies by 0.07 (root mean squares; 3 and 5% of the gap). From each method's conduction edge, 29 levels lay on average 0.57 eV higher in r²SCAN than in the RPA with G₀W₀'s edge, and 0.40 higher in HSE06 (19 and 14% of G₀W₀'s gap). DD-PBE0's and HISS's differed from the RPA's by 2 and 5% of it (root mean squares), though their gaps are 17% wider.", "lab_check": "We found no measured thermodynamic level or formation energy of this defect in an amorphous film, so those and their trends with composition are unchecked. In crystalline ZnO, each method makes the vacancy deep, with no stable +1 charge, as is observed. Its filled level's depth there was 32% (1.0 eV) less than its absorption peak's energy in HSE06, which misses our bar of 0.8 eV, and 9 to 11% less in DD-PBE0 and HISS. With no bar set, 53 neutral vacancies' filled levels in amorphous InGaZnO₄ were compared with the mean optical depths of states in two sorts of transistor, which were put down to vacancies only by comparison with DFT. On average HSE06's were 17 and 31% too shallow, DD-PBE0's 36 and 13% too deep, and HISS's within 15%. HSE06's gap of amorphous InGaZnO₄ is 21% under measured ones, and DD-PBE0's and HISS's are 8 to 9% over.", "cell": {"name": "cell 3", "atoms": "In30 Ga6 Zn36 O90", "side_Å": 12.78, "film's_density_g/cm³": 6.14, "defects_per_cm³": "5e+20"}, "table_in_r²SCAN": {"columns": "the O that was taken out and its metals; after a plain relaxation, the O whose place is vacant, the furthest move of an atom in Å and the energy; and the energy of the lowest minimum that was found with the first O's place vacant. Energies are in eV, over the table's lowest.", "rows": ["72 In3Ga 72 1.2 1.59 1.56", "73 GaZn3 73 1.0 1.14 0.47", "74 In4 74 0.7 2.84 2.84", "75 In3 78 2.8 0.97 2.06", "76 In2Zn 76 0.8 0.40 0.08", "77 InZn3 77 0.9 1.80 1.67", "78 In2Zn2 78 0.9 0.97 0.57", "79 In2Zn2 79 0.6 1.72 0.62", "80 InZn2 80 0.9 0.98 0.95", "81 In2GaZn 81 0.7 1.68 1.02", "82 InGa2 82 1.3 1.38 1.38", "83 In2Zn2 83 0.9 1.56 1.51", "84 In2Zn2 84 1.5 2.08 1.65", "85 In2GaZn 85 1.4 1.72 1.54", "86 InGaZn2 86 0.7 1.88 1.88", "87 In2Zn2 87 0.7 1.11 1.08", "88 In4 88 0.6 2.34 1.92", "89 In2Zn 89 0.6 1.32 0.92", "90 Zn3 90 1.0 1.26 0.80", "91 In3 91 0.5 1.79 1.68", "92 InZn3 92 0.8 1.43 1.19", "93 InGaZn2 93 1.4 1.64 1.39", "94 InZn3 94 1.1 1.87 1.87", "95 InGaZn2 95 1.0 1.46 1.37", "96 InGaZn2 141 1.7 1.53 1.93", "97 In4 97 1.0 1.57 1.56", "98 In2Zn2 98 1.0 1.68 1.59", "99 GaZn3 99 1.1 3.07 3.07", "100 In3Zn 100 0.9 1.70 1.70", "101 InZn3 101 1.3 1.30 0.77", "102 In2Ga 102 0.9 1.87 1.44", "103 Zn4 76 3.2 0.40 1.63", "104 In4Zn 104 0.8 1.62 1.27", "105 In3Zn 105 0.8 1.63 1.63", "106 Zn4 106 0.9 0.49 0.42", "107 Zn4 78 2.1 0.97 0.52", "108 In4 108 1.1 1.96 1.96", "109 In3Zn 109 1.2 1.90 1.38", "110 In4 110 0.5 2.32 2.22", "111 GaZn2 111 1.1 2.47 1.80", "112 In3Zn 112 0.8 2.74 2.63", "113 InZn3 113 0.9 1.72 1.72", "114 In2GaZn 114 1.2 2.35 2.35", "115 In2Zn2 115 1.0 1.08 0.74", "116 In3 116 0.8 1.99 1.76", "117 In2Zn 106 1.9 0.42 none", "118 GaZn3 118 0.5 2.86 2.82", "119 In2Zn2 119 0.8 1.49 1.41", "120 In2Zn 120 0.8 1.93 1.81", "121 In2Zn2 121 1.1 1.44 1.29", "122 In2Zn2 122 0.8 1.24 1.24", "123 In2Zn2 106 1.4 0.42 1.00", "124 In4 124 0.7 1.61 1.50", "125 InGaZn 125 1.2 1.70 1.70", "126 In2Zn2 126 1.5 1.31 0.74", "127 In2Zn 127 0.6 1.31 0.96", "128 In3Zn 128 0.4 2.11 2.02", "129 Ga2Zn2 129 1.6 1.32 1.32", "130 In2Zn2 130 1.0 2.28 2.28", "131 In3Zn 131 0.6 2.93 2.93", "132 In2Zn2 132 0.9 1.74 1.74", "133 In3Zn 133 0.6 1.43 1.36", "134 Zn3 134 1.5 1.60 1.60", "135 InGaZn2 135 1.1 3.36 3.36", "136 In2Zn2 136 0.6 2.21 2.21", "137 InZn3 137 0.4 2.17 2.09", "138 InZn3 138 1.2 1.15 1.12", "139 In3Zn 139 0.5 1.53 1.47", "140 In2GaZn 140 1.0 2.37 2.37", "141 InGaZn 141 0.6 1.32 1.28", "142 In2Zn2 157 1.7 0.19 0.69", "143 In2Ga 143 1.0 2.28 2.02", "144 In2Ga 144 1.4 1.35 1.34", "145 In2Zn2 145 0.9 1.84 1.84", "146 In2Zn 146 1.3 1.30 1.09", "147 Zn3 147 0.7 1.23 1.16", "148 In2Zn2 148 0.7 1.96 1.96", "149 In2Zn2 149 0.5 2.35 2.22", "150 InZn3 150 0.7 2.11 0.69", "151 In2Zn2 151 0.6 2.44 2.35", "152 In2GaZn 76 2.4 0.56 1.16", "153 InZn3 104 2.5 1.27 none", "154 In2GaZn 154 1.1 1.49 0.87", "155 In2Zn 155 0.9 1.36 1.36", "156 InZn2 106 2.9 0.49 0.61", "157 InZn3 157 1.2 0.40 0.00", "158 In2Zn2 158 0.5 2.57 2.57", "159 InZn2 159 0.8 1.43 1.43", "160 InZn2 160 1.3 2.55 2.55", "161 InZn3 161 0.6 1.41 1.30"], "after_a_plain_relaxation": {"mean_eV": 1.63, "standard_deviation_eV": 0.65, "mean_by_metals_eV": {"Zn4": "0.62 at 3 sites", "In2Zn": "1.15 at 7 sites", "InZn2": "1.36 at 4 sites", "Zn3": "1.36 at 3 sites", "InZn3": "1.51 at 11 sites", "In3": "1.58 at 3 sites", "In2Zn2": "1.60 at 21 sites", "In2GaZn": "1.69 at 6 sites", "In2Ga": "1.83 at 3 sites", "InGaZn2": "1.98 at 5 sites", "In3Zn": "2.00 at 8 sites", "In4": "2.11 at 6 sites", "GaZn3": "2.35 at 3 sites"}}}, "cell's_gap_eV": {"r²SCAN": 0.97, "HSE06": 2.08, "DD-PBE0": 2.82, "HISS": 2.95, "HSE06, relaxed": 2.13}, "lowest_at_charge_+2": [{"site": "O 157 (InZn3)", "its_metals_in_the_perfect_film_(and_how_many_O_each_has)": "Zn at 1.92 Å (4 O), Zn at 1.96 Å (4 O), In at 2.06 Å (5 O), Zn at 2.12 Å (4 O)", "film's_change": {"furthest_move": "O by 1.21 Å", "move_over_0.5_Å": "6 O, 2 In and 4 Zn", "bonds_broken": "2 In–O and 2 Zn–O", "bonds_made": "4 In–O and 7 Zn–O"}, "atoms_within_3.5_Å_xyz": "O 1.57 0.39 -0.63; In -0.24 1.48 -1.06; Zn 0.48 -1.64 -0.86; Zn 1.44 0.16 1.48; O -1.39 -1.39 -1.33; O 1.16 -1.76 1.11; O -2.02 1.36 0.40; O -0.28 0.23 2.58; Zn -2.10 0.17 1.89; Zn -0.15 -1.77 2.52; O -2.02 -1.81 1.64; O -2.04 1.26 -2.24; O 0.50 -1.14 -3.06; O 1.85 1.94 2.06; O -0.13 3.39 -0.23", "formation_energy_eV": {"r²SCAN": 1.19, "HSE06": 1.47, "DD-PBE0": 2.14, "HISS": 2.62, "HSE06, relaxed": 1.54}}, {"site": "O 157 (InZn3)", "its_metals_in_the_perfect_film_(and_how_many_O_each_has)": "Zn at 1.92 Å (4 O), Zn at 1.96 Å (4 O), In at 2.06 Å (5 O), Zn at 2.12 Å (4 O)", "film's_change": {"furthest_move": "O by 1.50 Å", "move_over_0.5_Å": "6 O, 7 Zn and 4 In", "bonds_broken": "3 In–O and 4 Zn–O", "bonds_made": "6 In–O and 7 Zn–O"}, "atoms_within_3.5_Å_xyz": "O -1.07 -0.88 -0.65; In -0.41 1.19 -0.97; Zn 0.70 -1.59 -0.63; O 1.67 0.26 -0.87; O 1.26 -1.74 1.36; Zn 1.52 0.02 2.10; O -2.20 1.42 0.56; Zn -2.12 0.20 1.99; O -0.38 0.16 2.91; Zn -0.28 -1.84 2.50; O -0.19 3.23 -0.24; O -2.10 -1.78 1.77; O 1.76 1.90 2.16; O 0.30 -1.16 -3.21; O -2.21 1.55 -2.12", "formation_energy_eV": {"r²SCAN": 1.19, "HSE06": 1.45, "DD-PBE0": 2.12, "HISS": 2.48, "HSE06, relaxed": 1.53}}, {"site": "O 157 (InZn3)", "its_metals_in_the_perfect_film_(and_how_many_O_each_has)": "Zn at 1.92 Å (4 O), Zn at 1.96 Å (4 O), In at 2.06 Å (5 O), Zn at 2.12 Å (4 O)", "film's_change": {"furthest_move": "O by 1.22 Å", "move_over_0.5_Å": "7 O, 4 Zn and 1 In", "bonds_broken": "2 In–O and 2 Zn–O", "bonds_made": "3 In–O and 6 Zn–O"}, "atoms_within_3.5_Å_xyz": "O 1.55 0.37 -0.60; In -0.23 1.49 -1.04; Zn 0.48 -1.60 -0.82; Zn 1.47 0.13 1.56; O -1.40 -1.38 -1.31; O 1.16 -1.77 1.15; O -2.03 1.34 0.41; O -0.29 0.22 2.61; Zn -2.10 0.16 1.91; Zn -0.16 -1.78 2.54; O -2.03 -1.82 1.66; O -2.03 1.25 -2.23; O 0.48 -1.11 -3.06; O 1.83 1.95 2.07; O -0.14 3.40 -0.23", "formation_energy_eV": {"r²SCAN": 1.2, "HSE06": 1.47, "DD-PBE0": 2.14, "HISS": 2.64, "HSE06, relaxed": 1.54}}], "lowest_at_charge_0,_from_217_starts": [{"site": "O 157 (InZn3)", "trapped_electrons": {"of_the_highest_filled_level": "In with 4 O has 22% (and gains 0.72 e), Zn with 3 O has 12% (and gains 0.28 e)", "closest_of_those_metals": "In–Zn at 2.63 Å, against 3.43 in the perfect film"}, "film's_change": {"furthest_move": "O by 1.10 Å", "move_over_0.5_Å": "1 O and 1 Zn", "bonds_broken": "1 Zn–O", "bonds_made": "1 In–O and 3 Zn–O"}, "atoms_within_3.5_Å_xyz": "Zn 1.41 0.24 0.62; In -0.44 1.36 -0.88; Zn 0.41 -1.69 -1.00; O 1.11 -1.69 0.99; O -1.42 -1.56 -1.61; O -2.30 1.43 0.49; O 2.60 -0.13 -1.05; Zn -0.12 -1.54 2.48; O -0.60 0.26 2.88; Zn -2.24 0.23 1.93; O 1.79 1.70 1.85; O -2.04 -1.75 1.60; O -2.16 1.48 -2.17; O 0.71 -1.22 -3.10; O -0.25 3.40 -0.22", "formation_energy_eV": {"r²SCAN": 2.53, "HSE06": 2.37, "DD-PBE0": 2.4, "HISS": 2.83, "HSE06, relaxed": 2.37}, "notes": ["Here, in r²SCAN, the highest filled level lies over the conduction edge or within 0.3 eV of it, so in a larger cell the band may take its electrons."]}, {"site": "O 115 (In2Zn2)", "trapped_electrons": {"of_the_highest_filled_level": "In with 3 O has 24% (and gains 0.90 e), Zn with 3 O has 8% (and gains 0.16 e)", "closest_of_those_metals": "In–Zn at 2.68 Å, against 3.55 in the perfect film"}, "film's_change": {"furthest_move": "In by 1.01 Å", "move_over_0.5_Å": "3 In and 5 O", "bonds_broken": "3 In–O", "bonds_made": "4 In–O and 2 Zn–O"}, "atoms_within_3.5_Å_xyz": "In 0.29 -0.67 1.11; Zn 1.98 0.01 -0.86; In -0.43 2.14 -0.55; Zn -0.51 -2.30 -1.15; O 1.27 1.62 -1.74; O -0.70 0.38 2.66; O 1.41 -1.54 -1.84; O -1.96 -1.20 -1.60; O -0.72 -2.61 0.96; Zn -2.97 0.29 -0.73; O -2.42 1.95 0.32; O 0.70 2.95 1.07; O 1.53 -1.34 2.76; O 3.42 -0.20 0.41; Zn 0.21 2.09 2.74", "formation_energy_eV": {"r²SCAN": 2.64, "HSE06": 2.44, "DD-PBE0": 2.46, "HISS": 2.78, "HSE06, relaxed": 2.39}, "notes": ["Converging it again in HSE06 moved an atom by 0.7 Å, to another structure, whose energy is the one given."]}, {"site": "O 155 (In2Zn)", "trapped_electrons": {"of_the_highest_filled_level": "In with 3 O has 24% (and gains 0.83 e), Zn with 3 O has 13% (and gains 0.25 e)", "closest_of_those_metals": "In–Zn at 2.69 Å, against 3.34 in the perfect film"}, "film's_change": {"furthest_move": "O by 1.01 Å", "move_over_0.5_Å": "2 O and 1 In", "bonds_broken": "3 In–O and 1 Zn–O", "bonds_made": "3 In–O and 1 Zn–O"}, "atoms_within_3.5_Å_xyz": "In -0.50 1.28 -0.25; Zn -1.41 -1.18 0.30; O 1.53 1.71 -0.94; In 1.92 -0.24 -1.82; O -2.15 -1.23 -1.55; Zn 0.98 -2.68 0.77; O 0.18 -0.27 -3.03; O 2.04 -2.14 -0.80; O -1.90 -1.06 2.21; O -1.83 1.79 -1.91; O -0.88 -3.05 0.59; O -0.11 3.18 0.92; O 1.37 -1.75 2.52; Ga 2.05 -0.01 2.70; Ga -0.91 -1.72 -2.80; O 0.41 0.60 3.35", "formation_energy_eV": {"r²SCAN": 2.68, "HSE06": 2.44, "DD-PBE0": 2.46, "HISS": 2.83, "HSE06, relaxed": 2.43}}], "level_(+2/0)_from_the_conduction_edge_eV": {"r²SCAN": 0.67, "HSE06": 0.46, "DD-PBE0": 0.14, "HISS": 0.15, "HSE06, relaxed": 0.42}, "methods_agree_on_its_sign": true, "notes": ["The defect was undone at 63 minima of charge +2, and gains of up to 0.37 eV were added back at 46 of all 613."], "run_times": ["rough r²SCAN relaxations of a search, in our DFT code, 110 runs (161 atoms): 218 to 2,040 s each on 4 vCPUs (AMD EPYC, Intel Xeon).", "relaxations with a learned potential, and not DFT, 2 runs (161 atoms): 74 to 78 s each on one shared H100.", "anneals by molecular dynamics, and relaxations with a learned potential, and not DFT, 2 runs (161 atoms): 174 to 262 s each on one shared H100.", "r²SCAN single points at the search's sites, with the search for lower states, in our DFT code, 7 runs (161 atoms): 20 to 118 s each on one H100.", "r²SCAN relaxation and single point, in our DFT code, 10 runs (161 atoms): 163 to 532 s each on 8 vCPUs (AMD EPYC, Intel Xeon).", "single points in HSE06, DD-PBE0, HISS, with the search for lower states, in our DFT code, 21 runs (161 atoms): 38 to 95 s each on one H100.", "HSE06 relaxation and single point, in our DFT code, 10 runs (161 atoms): 21 to 33 s each on one H100.", "r²SCAN relaxation and single point, in our DFT code (162 atoms): 16 s on one H200.", "single points in HSE06, DD-PBE0, HISS, with the search for lower states, in our DFT code (162 atoms): 36 s on one H200.", "HSE06 relaxation and single point, in our DFT code (162 atoms): 24 s on one H200.", "rough r²SCAN relaxations of a search, in our DFT code (162 atoms): 49 s on 8 vCPUs (AMD EPYC).", "single points in r²SCAN, HSE06, DD-PBE0, HISS, with the search for lower states, in our DFT code (162 atoms): 139 s on one H200.", "single points in HSE06, with the search for lower states, in our DFT code (162 atoms): 37 s on one H200.", "the whole cell's rough r²SCAN force constants, by finite differences, in our DFT code, 18 runs (161 atoms): 125 to 157 s each on one H100.", "r²SCAN saddle search and single point, in our DFT code, 11 runs (161 atoms): 162 to 491 s each on 8 vCPUs (AMD EPYC, Intel Xeon).", "HSE06 saddle search and single point, in our DFT code, 11 runs (161 atoms): 30 to 96 s each on one H100.", "the molecule O₂ in each method, in our DFT code (2 atoms): 66 s on one H200."]}